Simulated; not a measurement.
{"formula": "GaP", "space_group": "F-43m", "property": "the electronic and static permittivities, Born charges and optical vibrations at Γ", "method": {"name": "the dielectric response, starting from the crystal as relaxed in PBE0", "program": "our DFT code", "run_in": "PBE0", "by_quantity": ["birefringence: PBE0, of the electrons alone, at long wavelengths; in size", "refractive index: PBE0, of the electrons alone, at long wavelengths"], "in_general": "Perturbation theory gives the electronic permittivity and, except in most magnets, the Born charges. Where it can't take the ground state's functional, another stands in. Harmonic vibrations give the ions' part. Against measurements, r²SCAN's electronic permittivity was typically 5% off (HSE06's 2%), at worst 31% high or 66% low, and the top frequency 3%. Across 120 crystals, r²SCAN's static permittivity was typically 4% off below 20, and 21% above. Our DFT code gives the electrons' response and force constants. A repeat uses VASP. Our own scripts take slopes where runs give only forces or Berry phases, impose symmetry and sum rules, find the modes, and apply Gonze and Lee's formulas.", "caveats": ["Our DFT code calculated the response to a field and the vibrations at Γ by perturbation theory in PBE0, for the relaxed crystal. The field's k-mesh was a little too coarse. So the response is corrected by two thirds of the change that r²SCAN shows from that mesh to a converged one, since HSE06's electronic permittivity changed by about that share in our tests."]}, "values": {"electronic_permittivity": 8.77, "static_permittivity": 10.8, "refractive_index": 2.962, "birefringence": 0, "lowest_optical_vibration_at_Γ_in_cm⁻¹": 364, "highest_vibration_at_Γ_without_the_longitudinal_shift_in_cm⁻¹": 364, "highest_vibration_at_Γ_with_the_longitudinal_shift_in_cm⁻¹": 405}, "structure": {"cell": {"a": 5.462}, "sites": [["Ga", "4a", 0, 0, 0], ["P", "4c", 0.25, 0.25, 0.25]], "relaxed_in": "PBE0", "starting_structure": "a measured one from the Crystallography Open Database"}, "notes_on_the_results": {"notes": ["Our DFT code calculated the response to a field and the vibrations at Γ by perturbation theory in PBE0, for the relaxed crystal. The field's k-mesh was a little too coarse. So the response is corrected by two thirds of the change that r²SCAN shows from that mesh to a converged one, since HSE06's electronic permittivity changed by about that share in our tests. Uncorrected, its mean is 8.59.", "Electronic permittivity ε∞, with the ions held: 8.77. Well below the gap and above the vibrations, the mean gives a refractive index of 2.962.", "Born charges in e, as means over directions: Ga +2.20, P −2.20.", "Static permittivity, with the ions free and the cell held: 10.8. The ions' part comes from the vibration at 364 cm⁻¹, whose kinetic energy is 69% P and 31% Ga.", "Optical vibrations at Γ, without the longitudinal shift, in cm⁻¹: 364* (×3). Those marked * are infrared-active. With the field that a long polar wave brings, the highest frequency in any direction is 405 cm⁻¹."]}, "run_times": {"this_calculation": ["Our DFT code, PBE0 DFPT Γ-point phonons with their ground state (2 atoms, 7×7×7 k-mesh): 29 s on 16 vCPUs (Intel Xeon).", "Our DFT code, PBE0 single point (2 atoms, 5×5×5 k-mesh): 13 s on 16 vCPUs (Intel Xeon).", "Our DFT code, PBE0 DFPT permittivity and Born charges with their ground state, 2 runs (2 atoms): 19 s (5×5×5 k-mesh) and 27 s (432 k-points) on 16 vCPUs (Intel Xeon).", "Our DFT code, r²SCAN DFPT permittivity and Born charges with their ground state, 2 runs (2 atoms): 13 s (432 k-points) and 21 s (7×7×7 k-mesh, 8×8×8 k-mesh for the field's response in a reduced basis) on 4 vCPUs (Intel Xeon).", "Together these used 26 vCPU-minutes."]}}